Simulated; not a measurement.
{"formula": "AlH2Cl3", "space_group": "Cmcm", "property": "relaxed structure and formation energy", "method": {"name": "r²SCAN+rVV10", "program": "dft", "known_error": "On molecular and organic crystals with hydrogen in our tests, none with a Hubbard U, it put 14 formation energies 0.1 eV per atom below their measured enthalpies, and made volumes 5% too small, on average. Its competing phases and elements may have used any of our builds. Put on one zero, their energies agreed within 0.13 meV per atom in nine of ten, but about one magnetic run in fifty ended in another state."}, "notes": ["The hull is built from a list of measured and predicted phases of these elements, in the same method. Most of those were relaxed by a learned potential and then loosely by DFT, which in a few left the potential's cell as it was.", "The formation energy leaves out zero-point energy, which matters with so much hydrogen.", "A label such as Cl1 counts that element's sites, in the structure's order.", "The formation energy is relative to fcc Al, H₂ molecules and Cl₂ molecules.", "Our list of phases has no other structure of this formula, so none was compared.", "The gap of a halide in r²SCAN+rVV10 is typically 25 to 35% too narrow, by our tests."], "caution": "Some of these results are doubtful; see the notes after them.", "structure": {"cell": {"a": 6.743, "b": 10.934, "c": 6.403}, "sites": [["Al", "4c", 0, 0.0555, 0.25], ["H", "8g", 0.0554, 0.7641, 0.25], ["Cl", "4c", 0, 0.2476, 0.25], ["Cl", "8e", 0.2285, 0, 0]], "relaxed_in": "r²SCAN+rVV10", "before_relaxation": {"source": "a calculated one from the Alexandria database", "space_group": "Cmcm", "cell": {"a": 8.438, "b": 10.554, "c": 6.439}, "sites": [["Al", "4c", 0, 0.0609, 0.25], ["H", "8g", 0.0445, 0.6831, 0.25], ["Cl", "4c", 0, 0.2602, 0.25], ["Cl", "8e", 0.1834, 0, 0]]}}, "values": {"formation_energy_eV_per_atom": -1.185, "energy_above_hull_meV_per_atom": 54, "cohesive_energy_eV_per_atom": 3.24, "band_gap_eV": 4.89, "gap_is_direct": false, "least_direct_gap_eV": 4.91, "density_g_per_cm3": 1.9, "volume_Å3_per_atom": 19.67, "magnetic_order": "none", "dimensions_of_bonding": 1, "is_polar": false, "nearest_neighbours_Å": {"H–H": 0.75, "Al–Cl": 2.1}, "neighbours": {"Al": "5 Cl (1 at 2.10 and 4 at 2.30 Å) [AlCl₅ square pyramid]", "H": "1 H at 0.75 Å", "Cl1": "1 Al at 2.10 Å", "Cl2": "2 Al at 2.30 Å (96° apart)"}, "shortest_distances_of_other_pairs_Å": {"Al–Al": 3.42}, "lowest_mixture_of_other_formulas": [{"formula": "AlCl3", "space_group": "C2/m", "share_of_atoms": 0.667, "formation_energy_eV_per_atom": -1.856, "structure_is_from": "the Materials Project"}, {"formula": "H2", "space_group": "I4/mmm", "share_of_atoms": 0.333, "formation_energy_eV_per_atom": -0.004, "structure_is_from": "the Materials Project"}], "energy_above_that_mixture_meV_per_atom": 54}, "notes_on_the_results": {"notes": ["DFT reaches this structure both by itself and after a learned potential has taken the relaxation's first steps. No distortion of lower symmetry was looked for, except any that an order of spins or orbitals brings, so the crystal may be unstable against one.", "The crystal's relaxation moved far from the starting structure.", "Through its 5 Cl, Al shares edges with 2 Al.", "The strongest bonds, judged by their lengths, form chains and separate H₂ groups, and the shortest contact between those is H–Cl at 3.00 Å. Between atoms other than H it is Cl–Cl at 3.66 Å.", "No moments survive from a start with parallel spins.", "The band gap is indirect, from the zone-boundary point k = (0, 1, 0) to a point near k = (0, 0.67, 0). At their nearest, the two edges' k-points lie 0.19 Å⁻¹ apart. The least direct gap lies at the zone-boundary point k = (0, 1, 0). Here k is in the reciprocal axes of the conventional cell."]}, "run_times": {"relaxation_and_ground_state": ["The learned potential PET-MAD, first guess at the structure, which DFT may not use (12 atoms): 13 s on 4 vCPUs (Intel Xeon).", "r²SCAN+rVV10 single point, 2 runs (12 atoms, 36 k-points, spin-polarised): 9 to 16 s each on 4 vCPUs (Intel Xeon).", "r²SCAN+rVV10 relaxation, 3 runs (12 atoms): from 7 s (3×3×3 k-mesh, 5 steps) to 26 s (36 k-points, 9 steps) on 4 vCPUs (Intel Xeon), summing to 57 s.", "r²SCAN+rVV10 relaxation (12 atoms, 180 k-points, 2 steps): 7 s on 16 vCPUs (Intel Xeon).", "r²SCAN+rVV10 single point with band energies (12 atoms, 48 k-points, bands at 71 k-points): 5 s on 16 vCPUs (Intel Xeon).", "r²SCAN+rVV10 single point with band energies (12 atoms, 48 k-points, bands at 11 k-points): 10 s on 4 vCPUs (Intel Xeon).", "Together these used 10 vCPU-minutes."]}}